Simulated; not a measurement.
{"formula": "Bi14O20(SO4)", "space_group": "Cm", "property": "effective masses", "method": {"name": "r²SCAN without spin–orbit coupling or phonons, as the bare bands' conductivity masses, averaged over each edge's carriers at 300 K", "program": "The DFT code and BoltzTraP2 26.3.1"}, "notes": ["A carrier's mass is the harmonic mean over directions.", "The distance to the next band is the least at one k-point, among the states within 0.1 eV of the edge.", "A density-of-states mass gives the effective density of states at 300 K, and can lie under the conductivity mass where a band isn't parabolic.", "Spin–orbit coupling on its heavy atoms can change the masses markedly.", "Coordinates of k are in the reciprocal axes of the conventional cell.", "The remaining notes are on the crystal's structure and ground state.", "With spin–orbit coupling a gap in r²SCAN is usually too narrow, so it needn't be nearer the real one than the gap without."], "caution": "Some of these results are doubtful; see the notes after them.", "values": {"electron_mass_mₑ": 0.8, "electron_masses_by_direction_mₑ": {"along b": 0.49, "at 19° from the normal to the ab plane": 1.0, "at 19° from a": 1.3}, "electron_density_of_states_mass_mₑ": 1.0, "effective_density_of_conduction_states_at_300_K_per_cm3": 2.7e+19, "conduction_bottom_at": "zone-boundary point k = (0, 0, 0.5)", "distance_to_the_next_conduction_band_eV": 0.22, "hole_mass_mₑ": 12, "hole_masses_by_direction_mₑ": {"at 13° from the normal to the bc plane": 8.6, "along b": 12, "at 13° from c": 17}, "hole_density_of_states_mass_mₑ": 8.3, "effective_density_of_valence_states_at_300_K_per_cm3": 6e+20, "valence_top_at": "zone-boundary point k = (0, 1, 0)", "distance_to_the_next_valence_band_eV": 0.0}, "structure": {"cell": {"a": 12.327, "b": 17.25, "c": 8.71, "beta": 134.94}, "sites": [["Bi", "2a", 0, 0, 0], ["Bi", "2a", 0.1094, 0, 0.682], ["Bi", "2a", 0.3404, 0, 0.5667], ["Bi", "2a", 0.7677, 0, 0.106], ["Bi", "4b", 0.0534, 0.1566, 0.3427], ["Bi", "4b", 0.1584, 0.3317, 0.7384], ["Bi", "4b", 0.2538, 0.169, 0.14], ["Bi", "4b", 0.3504, 0.3288, 0.5257], ["Bi", "4b", 0.4469, 0.1702, 0.9328], ["S", "2a", 0.5144, 0, 0.3302], ["O", "2a", 0.3479, 0, 0.1238], ["O", "2a", 0.5294, 0, 0.5165], ["O", "4b", 0.0499, 0.3778, 0.8315], ["O", "4b", 0.0508, 0.1225, 0.8353], ["O", "4b", 0.088, 0.4295, 0.3417], ["O", "4b", 0.1309, 0.2449, 0.1596], ["O", "4b", 0.176, 0.0773, 0.2791], ["O", "4b", 0.2311, 0.0787, 0.6422], ["O", "4b", 0.304, 0.2434, 0.6623], ["O", "4b", 0.2991, 0.2556, 0.0043], ["O", "4b", 0.3718, 0.423, 0.0338], ["O", "4b", 0.427, 0.4219, 0.3909], ["O", "4b", 0.4803, 0.256, 0.5119]], "relaxed_in": "r²SCAN", "starting_structure": "a calculated one from the Materials Project"}, "ground_state": {"method": "r²SCAN", "program": "dft", "energy_above_hull_meV_per_atom": 0, "magnetic_order": "none"}, "notes_on_the_results": {"notes": ["The remaining notes are on the crystal's structure and ground state.", "The ground state's band edges weren't searched for again with spin–orbit coupling, so its gap with that may be too wide.", "Without spin–orbit coupling, a wide gap in r²SCAN of an oxide of Bi is typically within about 10% of the measured edge of absorption."], "on_the_method": {"known_error": "We have no test on bands as narrow as its holes', whose masses depend strongly on the functional, and whose real carriers often hop as small polarons."}}, "run_times": {"this_property": ["r²SCAN single point with band energies, 6 runs (39 atoms, 16 k-points): from 40 s (bands at 26 k-points) to 7.4 min (bands at 320 k-points) on 16 vCPUs, summing to 25 min.", "BoltzTraP2, band interpolation and Boltzmann transport (39 atoms, 14 bands, 549 irreducible k-points): 12 s on 4 vCPUs (AMD EPYC).", "Together these used 6.7 vCPU-hours."]}}